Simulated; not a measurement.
{"film": "amorphous In–Ga oxide (In:Ga = 1:2)", "defect": "an oxygen vacancy", "method": "Plane-wave PAW DFT in VASP 6.6.1, with the potentials In_d, Ga_d_GW, Zn, O and H, at 450 eV, in a periodic amorphous cell of about 72 metal atoms, made self-consistent at the one k-point (¼, ¼, ¼). Each run begins with a rough one in PBEsol, which in a charged cell gives a BRMIX warning, as it starts from neutral atoms. Every run is a single point at a structure that r²SCAN relaxed in our DFT code, in a cell that a learned potential had quenched. A defect's structure is a minimum from a search about one site. It needn't be the lowest there, nor its charge the stable one. The cell has one defect for about 100 O, and a uniform background cancels any charge. Its O are matched to the perfect film's by the least movement, which also names any vacant site, and a distance from the defect is from the nearest of that site and its H. r²SCAN and LAK are meta-GGAs, and HSE06 is a screened hybrid. A shift is a core electron's binding energy, as XPS sees it, less its element's mean in the perfect cell. An initial-state shift has no hole, and is that of the depth of r²SCAN's 1s level, for the metals too. A shift with the hole comes from the cost in total energy of taking an electron from one atom's O 1s, In 3d, Ga 2p or Zn 2p shell and out of the cell, while the valence electrons relax, without spin, and the atoms and the other core electrons are held. That cost less the 1s level's depth is set against its mean over eight O, or two atoms of that metal, drawn at random from the perfect cell, and the difference is added to the initial-state shift. A defect's cell is aligned with the perfect one on the levels of the half of the atoms that lie furthest from the defect. The atoms described are any hydroxyl's O, the nearest metal to any H on metal and, where electrons are trapped, the nearby metal or pair of metals whose spheres gain most s electrons in r²SCAN. Beside an H, those must also match the metals that hold the electrons in our DFT code. If that leaves no O or no metal, the most changed one is added, which is that within 4 Å whose 1s level the defect moves most, up or down. In, Ga and Zn count as bonded to O within 2.65, 2.35 and 2.5 Å, and to H within 2.45, 2.2 and 2.25, and H to O within 1.3.", "film's_making": "The film is modelled by 8 cubic, periodic and stoichiometric cells of 180 atoms, with no surface and no hydrogen of their own. A learned potential cooled each from a melt, at 10 K/ps from 1,900 to 700 K, at no pressure. r²SCAN relaxed the cells to zero pressure, though a cube keeps a shear stress of about 1 GPa, and aged them: it put a vacancy (neutral, and +2) or a proton at each O, or a hydride beside each metal atom, relaxed, undid that and relaxed again, and kept any form that was over 0.04 eV lower with no O–O or metal–metal bond. A wider search can still find lower ones. A sputtered or ALD film isn't made so, and its structure may differ.", "known_errors": "An initial-state shift can have the wrong sign beside a defect: in our first 450 or so defects, r²SCAN's hole added 0.4 to 1.0 eV at a hydroxyl, and took 0.3 to 1.0 eV from a metal with trapped electrons, 0.2 ± 0.1 from a hydride's metal and 0.1 ± 0.2 from an O beside a vacancy. Beside a charged defect that was alone, with no free carriers, the shifts would be roughly 0.2 eV higher for each positive charge and lower for each negative one, which can be 100% of them, and that isn't added. The few drawn atoms leave the zero of the shifts with a hole unsure by about 0.04 eV, or 8% of a shift of 0.5 eV. In five defects' cells, a cutoff of 600 eV or four k-points moved r²SCAN's shifts by at most 0.01 eV, or 2% of their mean size. Between gases, such shifts were within about 5% of those of PySCF with all electrons, though each metal had only two or three gases. No larger cell was tried, and no second code has repeated a film.", "lab_check": "Against hydroxyls' measured O 1s shifts in eight crystalline hydroxides and oxyhydroxides, r²SCAN's were 14% (0.16 eV) off on average, mostly too small, which passes our bar of 25%. LAK's and HSE06's were 12% off. In amorphous InGaZnO₄, ZnGa₂O₄ and ZnAl₂O₄, seven separations of O 1s from a metal's line, less the same in that metal's own oxide, were 92% (0.23 eV) off in r²SCAN, which misses that bar, though the sources themselves scatter by 0.1 to 0.3 eV. The shifts of metal–metal bonds in GaSe and InSe had the right sign and were 33% too small, but are too few for a test. No shift at a vacancy or a hydride was checked.", "series": "XPS shifts: oxygen vacancies in amorphous In–Ga oxide (In:Ga = 1:2)", "cell": {"name": "cell 2, site 166", "atoms_with_no_defect": "In24 Ga48 O108", "side_Å": 13.1, "film's_density_g/cm³": 5.82}, "charge": "+2", "metals_about_the_vacant_site_in_the_perfect_film": "Ga4", "atoms_within_4_Å_of_the_defect_or_described_below,_by_their_numbers_in_this_cell,_xyz_in_Å": "the vacant site: 0.00 0.00 0.00; O 103: 0.80 0.58 1.83; Ga 51: 0.57 1.96 0.46; Ga 48: -0.08 -1.07 1.82; Ga 56: -1.32 0.47 -1.63; O 95: -0.92 -1.32 -1.53; Ga 55: 1.13 -1.60 -1.10; O 140: -0.60 2.05 -0.99; O 113: 0.66 -2.24 0.64; O 118: 1.18 -0.03 -2.24; O 88: -1.88 -0.85 1.87; O 74: 2.25 1.74 -0.19; O 107: 2.91 -1.21 -0.41; O 82: -3.05 0.54 -0.90; Ga 42: 3.23 0.35 0.54; O 168: -0.43 2.79 1.72; Ga 43: -3.15 0.16 0.97; O 108: -1.30 1.02 -3.41; Ga 31: 0.51 1.91 3.26; In 12: 2.83 1.27 -2.27; O 143: 0.71 -1.68 3.41; Ga 50: -1.24 -1.89 -3.26", "atoms": [{"line": "O 1s of atom 140", "is": "the most changed O within 4 Å", "neighbours_(and_how_many_O_each_metal_has)": "Ga at 1.85 Å (4 O), Ga at 1.87 Å (4 O), Ga at 1.91 Å (4 O)", "from_the_defect_Å": 2.35, "in_the_perfect_film": "Ga at 1.85 Å (4 O), Ga at 1.89 Å (4 O), Ga at 1.96 Å (5 O)", "moved_from_there_Å": 0.28, "initial-state_shift_in_r²SCAN_eV": 0.91, "of_which_the_change_from_the_perfect_film_eV": 0.83, "shift_with_the_hole_eV": {"r²SCAN": 1.1, "LAK": 1.14, "HSE06": 1.15}}, {"line": "Ga 2p of atom 56", "is": "the most changed metal within 4 Å", "neighbours": "O at 1.84, 1.85, 1.86 and 1.88 Å; nearest metal Ga at 2.87 Å", "from_the_defect_Å": 2.15, "in_the_perfect_film": "O at 1.87, 1.89, 1.94, 1.95 and 1.96 Å; nearest metal Ga at 2.82 Å", "moved_from_there_Å": 0.21, "initial-state_shift_in_r²SCAN_eV": 0.64, "of_which_the_change_from_the_perfect_film_eV": 0.58, "shift_with_the_hole_eV": {"r²SCAN": 0.68, "LAK": 0.67, "HSE06": 0.7}}], "other_atoms_within_4_Å": {"columns": "the atom (and its neighbours), its distance from the defect in Å, its initial-state shift in r²SCAN, and the change in that from the perfect film, in eV", "rows": ["O 103 (Ga3, was InGa2) 2.08 0.51 0.47", "Ga 51 (4 O) 2.10 0.40 0.45", "Ga 48 (4 O, was 5 O) 2.11 0.02 0.31", "O 95 (Ga3) 2.22 0.50 0.68", "Ga 55 (5 O, was 6 O) 2.25 -0.06 0.06", "O 113 (Ga3) 2.42 -0.21 0.43", "O 118 (InGa2, was In2Ga2) 2.54 -0.36 -0.23", "O 88 (Ga3) 2.79 0.24 0.20", "O 74 (InGa2) 2.85 0.23 -0.15", "O 107 (InGa2) 3.18 -0.32 -0.11", "O 82 (InGa2) 3.22 0.94 0.33", "Ga 42 (4 O) 3.30 -0.30 -0.34", "O 168 (InGa2) 3.30 -0.31 -0.14", "Ga 43 (4 O) 3.30 0.19 0.04", "O 108 (Ga3) 3.79 0.69 0.20", "Ga 31 (5 O) 3.81 0.23 0.24", "In 12 (5 O) 3.85 -0.22 -0.18", "O 143 (InGa2) 3.87 0.57 0.73", "Ga 50 (4 O) 3.97 0.42 0.43"]}, "initial-state_shifts_in_r²SCAN_of_the_cell's_107_O": {"mean_change_from_the_perfect_film_of_the_12_within_4_Å_eV": 0.27, "greatest_eV": {"here": 1.13, "at_the_same_sites_in_the_perfect_film": 0.82}, "number_over_+0.8_eV": {"here": 5, "at_the_same_sites_in_the_perfect_film": 1}}, "rough_addition_to_the_shifts_beside_the_defect_if_it_were_alone,_with_no_background_or_free_carriers,_as_a_point_charge_in_the_film's_calculated_static_permittivity_eV": 0.4, "mean_seconds_for_one_hole_on_16_vCPUs,_with_the_last_two_starting_from_r²SCAN's_orbitals": {"the start in PBEsol": 202, "r²SCAN": 350, "LAK": 462, "HSE06": 2264}, "run_times": ["r²SCAN ground state, with core levels and field gradients, in VASP, 2 runs (179 to 180 atoms): 664 to 780 s each on 16 vCPUs (AMD EPYC, Intel Xeon).", "single points with a core hole in r²SCAN, then LAK, then HSE06, in VASP, 2 runs (179 atoms): 3,055 to 3,501 s each on 16 vCPUs (AMD EPYC, Intel Xeon).", "LAK ground state, with core levels and field gradients, in VASP (179 atoms): 886 s on 16 vCPUs (Intel Xeon).", "HSE06 ground state, with core levels and field gradients, in VASP (179 atoms): 3,307 s on 16 vCPUs (Intel Xeon)."]}